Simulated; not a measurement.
{"formula": "Ba(OH)Cl", "space_group": "Pnma", "property": "relaxed structure and formation energy", "method": {"name": "r²SCAN", "program": "dft", "known_error": "On oxides and halides in our tests, it missed measured formation enthalpies by 0.07 eV per atom and volumes by 1% on average. Its competing phases and elements may have used one too. Put on one zero, their energies agreed within 0.13 meV per atom in nine of ten, but about one magnetic run in fifty ended in another state."}, "notes": ["The hull is built from a list of measured and predicted phases of these elements, in the same method. Most of those were relaxed by a learned potential and then loosely by DFT, which in a few left the potential's cell as it was.", "The formation energy leaves out zero-point energy, which matters with so much hydrogen.", "The formation energy is relative to bcc Ba, O₂ molecules, H₂ molecules and Cl₂ molecules.", "The gap in r²SCAN is typically 20 to 30% too narrow, by our tests."], "values": {"formation_energy_eV_per_atom": -2.344, "energy_above_hull_meV_per_atom": 0, "cohesive_energy_eV_per_atom": 4.47, "band_gap_eV": 5.65, "gap_is_direct": false, "least_direct_gap_eV": 5.67, "density_g_per_cm3": 4.34, "volume_Å3_per_atom": 18.16, "magnetic_order": "none", "dimensions_of_bonding": 3, "is_polar": false, "nearest_neighbours_Å": {"O–H": 0.97, "H–Cl": 2.39, "Ba–O": 2.62}, "neighbours": {"Ba": "4 O (1 at 2.62, 2 at 2.81 and 1 at 2.87 Å) and 5 Cl (1 at 3.24, 2 at 3.27 and 2 at 3.37 Å) [1 more Cl at 3.95 Å]", "O": "1 H at 0.97 Å and 4 Ba (1 at 2.62, 2 at 2.81 and 1 at 2.87 Å)", "H": "1 O at 0.97 Å, facing 1 Cl at 2.39 Å (O–H···Cl 147°)", "Cl": "1 H at 2.39 Å (bonded to another atom) and 5 Ba (1 at 3.24, 2 at 3.27 and 2 at 3.37 Å)"}, "lowest_mixture_of_other_formulas": [{"formula": "Ba(OH)2", "space_group": "P2_1/c", "share_of_atoms": 0.625, "formation_energy_eV_per_atom": -1.939, "structure_is_from": "the Materials Project"}, {"formula": "BaCl2", "space_group": "Fm-3m", "share_of_atoms": 0.375, "formation_energy_eV_per_atom": -2.951, "structure_is_from": "the Materials Project"}], "energy_above_that_mixture_meV_per_atom": -26}, "measured": ["Measured on BaCl2Ba(OH)2 (phase not stated): formation enthalpy -1824.4 kJ/mol (298 K).", "Measured on BaCl2Ba(OH)2 (phase not stated): formation enthalpy -1824.4 kJ/mol, or -2.3636 eV/atom (298 K)."], "structure": {"cell": {"a": 7.398, "b": 4.709, "c": 8.342}, "sites": [["Ba", "4c", 0.1886, 0.25, 0.1102], ["O", "4c", 0.3369, 0.25, 0.4281], ["H", "4c", 0.2106, 0.25, 0.4577], ["Cl", "4c", 0.493, 0.25, 0.8303]], "relaxed_in": "r²SCAN", "before_relaxation": {"source": "a calculated one from the Materials Project", "space_group": "Pnma", "cell": {"a": 7.481, "b": 4.463, "c": 9.382}, "sites": [["Ba", "4c", 0.1909, 0.25, 0.1122], ["O", "4c", 0.3478, 0.25, 0.4476], ["H", "4c", 0.219, 0.25, 0.4313], ["Cl", "4c", 0.48, 0.25, 0.8358]]}}, "notes_on_the_results": {"notes": ["DFT reaches this structure both by itself and after a learned potential has taken the relaxation's first steps. No distortion of lower symmetry was looked for, except any that an order of spins or orbitals brings, so the crystal may be unstable against one.", "Through its 4 O and 5 Cl, Ba shares faces with 4 Ba, edges with 8 Ba, and corners with 4 Ba.", "The BaCl₂ in the mixture lies 4 meV per atom below its usual form, which is in space group Pnma (COD 1528836).", "Another structure of this formula, one from the Materials Project in space group Pnma too, lies 2 meV per atom above the crystal, which counts as a tie, and its volume is about 5% larger.", "No moments survive from a start with parallel spins.", "The band gap is indirect, from a point near k = (0, 0.2, 0.33) to Γ. The least direct gap lies at Γ. Here k is in the reciprocal axes of the conventional cell."]}, "run_times": {"relaxation_and_ground_state": ["r²SCAN single point, 3 runs (16 atoms): from 11 s (45 k-points, spin-polarised) to 16 s (144 k-points) on 4 vCPUs (AMD EPYC), summing to 42 s.", "r²SCAN relaxation, 3 runs (16 atoms): from 8 s (45 k-points, 2 steps) to 12 s (45 k-points, 7 steps) on 4 vCPUs (AMD EPYC), summing to 29 s.", "r²SCAN relaxation (16 atoms, 45 k-points, 12 steps): 12 s on 16 vCPUs (AMD EPYC).", "r²SCAN single point with band energies (16 atoms, 45 k-points, bands at 70 k-points): 6 s on 16 vCPUs (AMD EPYC).", "r²SCAN single point with band energies (16 atoms, 45 k-points, bands at 29 k-points): 15 s on 4 vCPUs (AMD EPYC).", "Together these used 11 vCPU-minutes."]}}